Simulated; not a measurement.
{"formula": "FePd5", "space_group": "Cmmm", "property": "phonon-limited electrical resistivity", "method": {"name": "Harmonic phonons and their coupling to each spin's electrons by linear response in PBEsol, without spin–orbit coupling, and then the Boltzmann equation with the spins held in the ground state's order, whose result our own script scales to the converged plasma energies", "program": "dft", "known_error": "It leaves out magnons and disorder of the spins, and in our tests it gave 0.24 to 0.79 times the measured resistivities of seven magnets that are ordered at 300 K, and Fe's current a polarisation of 21%, against 77% measured in a film (arXiv:2412.20531)."}, "notes": ["Its metals are perfectly ordered here, and a real alloy of them may not be. The resistivity is the ordered model's. Scattering by disorder is left out, and can far outweigh the phonons', so the disordered alloy's may be many times higher.", "The mesh of phonons stands for a supercell 11 Å wide.", "The resistivity that is given without an axis is the inverse of the conductivity's mean over directions, any mean free path is a mean too, and each plasma energy a root mean square.", "The current is shared between the spins by Ziman's formula, as if only phonons scattered, and no collision flipped a spin.", "Magnons and disorder of the spins are left out. They add to the resistivity and mix the two spins' currents, the more so the nearer the ordering temperature is, which isn't calculated here.", "A magnet's phonons are interpolated plainly, with no correction from the mesh for the Fermi surface, which can put λ a fifth or more off.", "These numbers are for spins that are held in order, which can itself make directions differ. If the real crystal orders only below 300 K, or not at all, then at 300 K its current isn't polarised, and any disordered moments may scatter more than the phonons do.", "It's in PBEsol since we don't run r²SCAN's linear response on magnets.", "The remaining notes are on the crystal's structure and ground state.", "r²SCAN can give a metal moments that are too large, or that the real one lacks, and can choose the wrong order."], "caution": "Some of these results are doubtful; see the notes after them.", "structure": {"cell": {"a": 3.876, "b": 11.509, "c": 3.921}, "sites": [["Fe", "2a", 0, 0, 0], ["Pd", "2c", 0.5, 0, 0.5], ["Pd", "4i", 0, 0.3386, 0], ["Pd", "4j", 0, 0.1636, 0.5]], "relaxed_in": "r²SCAN", "starting_structure": "a calculated one from the Alexandria database"}, "values": {"resistivity_300K_microohm_cm": 5.2, "resistivity_by_axis_300K_microohm_cm": {"a": 4.5, "b": 5.7, "c": 5.5}, "current_weighted_mean_free_path_300K_nm": 37, "currents_spin_polarisation_towards_the_majority_percent": 75, "largest_size_of_that_polarisation_along_any_direction_percent": 78, "carriers_by_spin": {"majority": {"plasma_energy_eV": 4.5, "states_at_fermi_level_per_eV_per_atom": 0.27, "electron_phonon_coupling_lambda": 0.12, "transport_electron_phonon_coupling": 0.12}, "minority": {"plasma_energy_eV": 3.0, "states_at_fermi_level_per_eV_per_atom": 0.68, "electron_phonon_coupling_lambda": 0.37, "transport_electron_phonon_coupling": 0.39}}}, "ground_state": {"method": "r²SCAN", "program": "dft", "energy_above_hull_meV_per_atom": 0, "magnetic_order": "ferromagnetic"}, "notes_on_the_results": {"notes": ["The values aren't for the structure given, but for the one to which it relaxes again in PBEsol, where its volume is 2.7% smaller. The moments within its atoms' spheres are 8% below the ground state's, and its net moment is 4.97 μB per formula unit, against the ground state's 5.26.", "Any mean free path isn't scaled to the converged plasma energies, and its convergence wasn't checked. With an eighth of the points on the mesh for the Fermi surface, the resistivity differs by up to 7%. For any spin that carries much of the current, the full mesh's density of states is within 3% of the converged one. The phonons' own mesh wasn't refined. The phonons were calculated directly at none of the wavevectors that would double the primitive cell, so an instability there could be missed."]}, "run_times": {"this_property": ["PBEsol single point, 2 runs (6 atoms, spin-polarised): 4 s (120 k-points) and 26 s (972 k-points) on 4 vCPUs.", "PBEsol relaxation (6 atoms, 480 k-points, spin-polarised, 5 steps): 9 s on 16 vCPUs (Intel Xeon).", "PBEsol DFPT electron–phonon coupling with its ground state and Boltzmann resistivity (6 atoms, 405 k-points, 15-point q-mesh, 7,680-point fine k- and q-mesh, spin-polarised): 36 min on 60 vCPUs (Intel Xeon).", "Together these used 36 vCPU-hours."]}}